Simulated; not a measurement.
{"formula": "Sr6MnO8", "space_group": "Fm-3m", "property": "orbital make-up of the electronic states", "method": {"name": "r²SCAN+U (U = 1.7 eV on Mn), with Löwdin's projections of the states", "program": "our DFT code", "known_error": "In our tests on eleven compounds of Cr to Ni, VASP's U, which acts on other orbitals than our DFT code's, gave the d states 1 to 9 points more of the valence edge, in one made the lowest empty state another band's, and moved the d states' centre up by up to 0.4 eV and the anion's p down by up to 0.6 in the five where those were compared, while another choice of orbitals often changes a share by 10 to 60% of itself."}, "notes": ["Our DFT code projects the states on free atoms' orbitals, made orthogonal by Löwdin's method, and our own script averages over energy, so counts and shares are approximate.", "A shell's centre is the mean energy of the middle 80% of its filled states, over all its element's atoms, and its marks are the means around their 10% and 90% points. Its count includes its share of the bonds, so a formally empty shell has one too.", "What a shell has below the lowest energy that is counted, as in the 2s bands of N, O and F, is left out, so its count can be short.", "Energies are from the valence-band top, and states are counted down to −12 eV. A shell may have gaps between its marks, so its centre is a mean and needn't be a level. Weight in a distant band can pull a mark far out, and the centre too.", "The U lowers the filled states of the shell that it acts on and raises the empty ones, so these figures depend on its size.", "The shares of the highest filled and the lowest empty state are means over any states that are degenerate with them. Those within 0.3 eV can differ, since a flatter band nearby can outweigh that state.", "The rest of the states lies in shells that aren't named, such as most elements' outer s, or in no orbital, as between the atoms. Most metals' empty p shells aren't projected on, so their neighbours' counts and shares take in part of that weight.", "The empty d shell of Sr is projected on for the shares, and not for the counts.", "The d shell of Sr is wide enough to take in part of the neighbours' states, so its weight in the filled states can be too high.", "The remaining notes are on the crystal's structure and ground state.", "In our tests on oxides, the gap in r²SCAN with a U missed measured ones by 0.5 eV on average, and was about as often too wide as too narrow.", "r²SCAN+U can choose the wrong magnetic order, or give one to a crystal that really has none."], "structure": {"cell": {"a": 9.996}, "sites": [["Sr", "24d", 0, 0.25, 0.25], ["Mn", "4a", 0, 0, 0], ["O", "8c", 0.25, 0.25, 0.25], ["O", "24e", 0.201, 0, 0]], "relaxed_in": "r²SCAN+U (U = 1.7 eV on Mn)", "starting_structure": "a guess, made by putting other elements into another crystal's structure, and relaxing or resizing it with learned potentials"}, "values": {"filled_shells": {"Mn 3d": {"electrons_per_atom": 4.8, "centre_eV": -3.2, "lower_mark_eV": -4.1, "upper_mark_eV": -0.9}, "O 2p": {"electrons_per_atom": 5.3, "centre_eV": -1.26, "lower_mark_eV": -2.6, "upper_mark_eV": -0.3}}, "shares_within_0.3_eV_of_the_valence_band_top_percent": {"O 2p": 91, "Sr 4d": 3, "Mn 3d": 3, "the rest": 3}, "shares_within_0.3_eV_of_the_conduction_band_bottom_percent": {"Mn 3d": 42, "O 2p": 36, "Sr 4d": 12, "the rest": 9}, "shares_of_the_highest_filled_state_percent": {"O 2p": 94, "Mn 3d": 2, "Sr 4d": 1, "the rest": 3}, "shares_of_the_lowest_empty_state_percent": {"Mn 3d": 40, "O 2p": 29, "Sr 4d": 18, "the rest": 13}}, "ground_state": {"method": "r²SCAN+U", "program": "our DFT code", "energy_above_hull_meV_per_atom": 98, "magnetic_order": "antiferromagnetic"}, "notes_on_the_results": {"notes": ["The remaining notes are on the crystal's structure and ground state.", "The spins lie 7.1 Å or more apart and hardly couple, so they would be paramagnetic at all but the lowest temperatures."]}, "run_times": {"this_property": ["Our DFT code, r²SCAN+U single point with density of states, 2 runs (30 atoms, 48 k-points, 384-point k-mesh for the density of states, spin-polarised): 86 s to 1.9 min each on 16 vCPUs (AMD EPYC).", "Of these, the runs added for the analysis of the shells (methods run: r²SCAN+U) used 31 vCPU-minutes.", "Of these, the runs added for the analysis of the band edges (methods run: r²SCAN+U) used 23 vCPU-minutes.", "A calculation may also rest on runs that weren't added for it."]}}